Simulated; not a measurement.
{"formula": "Be3Fe4Si3O12Se", "space_group": "P2", "property": "electric field gradients and quadrupole couplings", "method": {"name": "r²SCAN+U (U = 2.5 eV on Fe)", "program": "dft", "known_error": "In our tests on 74 crystals, none a known magnet or with a U, 83 quadrupole couplings lay typically 10% from the measured ones, but small ones can be far off, and in four salts with nearly degenerate d orbitals Fe's Mössbauer splittings were mostly 1.6 to 3 times too large."}, "notes": ["The gradients are for atoms at rest. Vzz is the tensor's principal value of largest size. A coupling is the size of eQVzz/h, for the isotope's tabulated quadrupole moment Q (Stone, IAEA, INDC(NDS)-0833, 2021). A site's number counts its element's sites in the structure's order.", "The gradients are those of the magnetic state, whose order, uneven filling of the orbitals or slight distortion can give a site a gradient or an asymmetry that the structure's symmetry forbids. Where it makes a site's atoms differ, the largest is given. An NQR line leaves out the hyperfine field of that order, which would split it.", "The remaining notes are on the crystal's structure and ground state.", "In our tests on oxides, the gap in r²SCAN with a U missed measured ones by 0.5 eV on average, and was about as often too wide as too narrow.", "r²SCAN+U can choose the wrong magnetic order, or give one to a crystal that really has none.", "With a U, an order of the d orbitals can distort a crystal far more than it really does."], "caution": "Some of these results are doubtful; see the notes after them.", "values": {"sites": {"Be1": {"Vzz_1e21_V_per_m2": -0.027, "asymmetry": 0.04, "isotope": "9Be", "quadrupole_coupling_size_MHz": 0.034, "highest_NQR_line_MHz": 0.017}, "Be2": {"Vzz_1e21_V_per_m2": 0.026, "asymmetry": 0.45, "isotope": "9Be", "quadrupole_coupling_size_MHz": 0.033, "highest_NQR_line_MHz": 0.017}, "Be3": {"Vzz_1e21_V_per_m2": -0.014, "asymmetry": 0.45, "isotope": "9Be", "quadrupole_coupling_size_MHz": 0.018, "highest_NQR_line_MHz": 0.009}, "Be4": {"Vzz_1e21_V_per_m2": -0.014, "asymmetry": 0.86, "isotope": "9Be", "quadrupole_coupling_size_MHz": 0.018, "highest_NQR_line_MHz": 0.01}, "Fe1": {"Vzz_1e21_V_per_m2": 20.0, "asymmetry": 0.12}, "Fe2": {"Vzz_1e21_V_per_m2": 20.2, "asymmetry": 0.18}, "Fe3": {"Vzz_1e21_V_per_m2": 20.3, "asymmetry": 0.18}, "Fe4": {"Vzz_1e21_V_per_m2": 20.0, "asymmetry": 0.11}, "Si1": {"Vzz_1e21_V_per_m2": 0.56, "asymmetry": 0.35}, "Si2": {"Vzz_1e21_V_per_m2": -0.35, "asymmetry": 0.87}, "Si3": {"Vzz_1e21_V_per_m2": 0.47, "asymmetry": 0.33}, "Si4": {"Vzz_1e21_V_per_m2": 0.41, "asymmetry": 0.07}, "O1": {"Vzz_1e21_V_per_m2": -5.35, "asymmetry": 0.81, "Vzz_axis": "at 89° to its shortest bond (to Si)", "isotope": "17O", "quadrupole_coupling_size_MHz": 3.31, "highest_NQR_line_MHz": 0.904}, "O2": {"Vzz_1e21_V_per_m2": -5.25, "asymmetry": 0.76, "Vzz_axis": "at 86° to its shortest bond (to Be)", "isotope": "17O", "quadrupole_coupling_size_MHz": 3.25, "highest_NQR_line_MHz": 0.894}, "O3": {"Vzz_1e21_V_per_m2": -4.88, "asymmetry": 0.83, "Vzz_axis": "at 90° to its shortest bond (to Be)", "isotope": "17O", "quadrupole_coupling_size_MHz": 3.02, "highest_NQR_line_MHz": 0.823}, "O4": {"Vzz_1e21_V_per_m2": -4.69, "asymmetry": 0.81, "Vzz_axis": "at 86° to its shortest bond (to Be)", "isotope": "17O", "quadrupole_coupling_size_MHz": 2.91, "highest_NQR_line_MHz": 0.792}, "O5": {"Vzz_1e21_V_per_m2": -5.35, "asymmetry": 0.76, "Vzz_axis": "at 88° to its shortest bond (to Si)", "isotope": "17O", "quadrupole_coupling_size_MHz": 3.31, "highest_NQR_line_MHz": 0.913}, "O6": {"Vzz_1e21_V_per_m2": -5.18, "asymmetry": 0.85, "Vzz_axis": "at 84° to its shortest bond (to Be)", "isotope": "17O", "quadrupole_coupling_size_MHz": 3.2, "highest_NQR_line_MHz": 0.868}, "O7": {"Vzz_1e21_V_per_m2": -5.16, "asymmetry": 0.77, "Vzz_axis": "at 88° to its shortest bond (to Si)", "isotope": "17O", "quadrupole_coupling_size_MHz": 3.19, "highest_NQR_line_MHz": 0.877}, "O8": {"Vzz_1e21_V_per_m2": -5.42, "asymmetry": 0.75, "Vzz_axis": "at 87° to its shortest bond (to Be)", "isotope": "17O", "quadrupole_coupling_size_MHz": 3.35, "highest_NQR_line_MHz": 0.924}, "O9": {"Vzz_1e21_V_per_m2": -4.64, "asymmetry": 0.93, "Vzz_axis": "at 87° to its shortest bond (to Be)", "isotope": "17O", "quadrupole_coupling_size_MHz": 2.87, "highest_NQR_line_MHz": 0.769}, "O10": {"Vzz_1e21_V_per_m2": -4.9, "asymmetry": 0.79, "Vzz_axis": "at 89° to its shortest bond (to Si)", "isotope": "17O", "quadrupole_coupling_size_MHz": 3.03, "highest_NQR_line_MHz": 0.83}, "O11": {"Vzz_1e21_V_per_m2": -5.17, "asymmetry": 0.84, "Vzz_axis": "at 88° to its shortest bond (to Si)", "isotope": "17O", "quadrupole_coupling_size_MHz": 3.2, "highest_NQR_line_MHz": 0.869}, "O12": {"Vzz_1e21_V_per_m2": -5.43, "asymmetry": 0.71, "Vzz_axis": "at 87° to its shortest bond (to Be)", "isotope": "17O", "quadrupole_coupling_size_MHz": 3.36, "highest_NQR_line_MHz": 0.933}, "Se1": {"Vzz_1e21_V_per_m2": -1.71, "asymmetry": 0.02}, "Se2": {"Vzz_1e21_V_per_m2": -1.69, "asymmetry": 0.05}}}, "structure": {"cell": {"a": 8.254, "b": 8.272, "c": 8.267, "beta": 90.92}, "sites": [["Be", "1a", 0, 0, 0], ["Be", "1a", 0, 0.4995, 0], ["Be", "2e", 0.2501, 0.2511, 0.5014], ["Be", "2e", 0.4969, 0.7502, 0.7497], ["Fe", "2e", 0.1727, 0.93, 0.327], ["Fe", "2e", 0.1746, 0.5782, 0.6779], ["Fe", "2e", 0.3262, 0.0783, 0.8217], ["Fe", "2e", 0.3264, 0.4297, 0.1727], ["Si", "1d", 0.5, 0.4986, 0.5], ["Si", "1d", 0.5, 0.9987, 0.5], ["Si", "2e", 0.0035, 0.2506, 0.75], ["Si", "2e", 0.25, 0.7514, 0.9983], ["O", "2e", 0.0838, 0.3904, 0.1436], ["O", "2e", 0.0847, 0.1073, 0.8598], ["O", "2e", 0.1349, 0.1665, 0.3648], ["O", "2e", 0.1389, 0.6096, 0.9165], ["O", "2e", 0.1434, 0.891, 0.0855], ["O", "2e", 0.1472, 0.3348, 0.6462], ["O", "2e", 0.3526, 0.8352, 0.8541], ["O", "2e", 0.3575, 0.3902, 0.4145], ["O", "2e", 0.3606, 0.1089, 0.5832], ["O", "2e", 0.3651, 0.6663, 0.1355], ["O", "2e", 0.4157, 0.6063, 0.6404], ["O", "2e", 0.4157, 0.8899, 0.3574], ["Se", "1b", 0, 0.7529, 0.5], ["Se", "1c", 0.5, 0.2532, 0]], "relaxed_in": "r²SCAN+U (U = 2.5 eV on Fe)", "starting_structure": "a measured one from the Crystallography Open Database"}, "ground_state": {"method": "r²SCAN+U", "program": "dft", "energy_above_hull_meV_per_atom": 0, "magnetic_order": "antiferromagnetic"}, "notes_on_the_results": {"notes": ["By Löwdin's projections, O12's p orbital along the axis of Vzz holds 1.81 electrons, and the two across it 1.69 each on average; O5's p orbital along the axis of Vzz holds 1.82 electrons, and the two across it 1.69 each on average; O8's p orbital along the axis of Vzz holds 1.82 electrons, and the two across it 1.69 each on average. These counts move charge from anions to cations, so they compare only between sites with like neighbours, and to about 0.03 electron. In our tests an imbalance of under 0.2 electron followed the gradient poorly.", "Where the asymmetry is near 1, Vzz's sign and axis say little.", "The remaining notes are on the crystal's structure and ground state.", "The crystal's structure is within 0.1 Å of space group Ccc2.", "The crystal's relaxation began in space group P-43n with 46 atoms in the primitive cell, and didn't keep that symmetry.", "The electrons with a U may settle in several states, and this is the lowest that a search found in this cell."]}, "run_times": {"this_property": ["r²SCAN+U single point with electric field gradients (46 atoms, 90 k-points, spin-polarised): 4.7 min on 16 vCPUs (AMD EPYC).", "r²SCAN+U single point (46 atoms, 90 k-points, spin-polarised): 5.8 min on 16 vCPUs (AMD EPYC).", "Together these used 2.8 vCPU-hours."]}}